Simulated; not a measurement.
{"reaction": "[Co(C₆H₆O₇)(H₂O)₃]⁺ ⇌ [Co(C₆H₅O₇)(H₂O)₃] + H⁺", "what": "Loss of a proton from Co(III) with 1 × citrate, at a net charge of +1", "ligand": {"name": "citrate", "as_a_neutral_molecule": "C₆H₈O₇", "SMILES_without_its_movable_protons,_and_with_its_donors_numbered": "[O-:1]C(CC([O-:4])=[O:5])(CC([O-:6])=[O:7])C([O-:2])=[O:3]"}, "about": "An equilibrium in water at 25 °C and infinite dilution, of the sort that decides what wet etches, cleans and polishes dissolve and keep in solution. A complex here has one central atom, and is given in its lowest form found, with whatever number of bound waters that has. Ions and ligands are crossed to fill series, so many of these species would really precipitate, polymerise or react further, or form too slowly to be seen, and none of that is considered.", "series": ["Loss of a proton from M(III) with 1 × citrate, at a net charge of +1", "Loss of a proton from Co(III) with 1 × L, at a net charge of +1", "Loss of a proton from Co(III) with n × citrate, at a net charge of +4 − 3n", "Loss of a proton from Co(III) with 1 × citrate, at a net charge of q"], "method": {"solvent": "There are two models of the water, both inside a continuum. The fuller one gives each solute 12 explicit outer waters, beyond any that are bound to its centre. The other has no outer waters. The continuum has no hydrogen bonds, and hydrates small or highly charged ions too weakly, so without outer waters a reaction that neutralises charge is often too favourable by many powers of ten.", "structures": "The learned potential OrbMol-v2, with a cheap continuum and corrections from DFT, searched the number of bound waters, the donors, the protons' places, the shape and the conformation. The lowest forms were then relaxed in B3LYP-D4 by PySCF, in C-PCM water with SMD's radii, with def2-SVP on H to F, def2-TZVP on heavier atoms (less the main groups' f functions), and diffuse functions on N, chalcogens and halogens. They were ranked by their free energy in ωB97M-V, the main method, less 8 kJ/mol for each bound water, which is our estimate of its gain from outer waters. The lowest was given outer waters, as were any close second and any likely form with one or two more bound waters, which may last only among outer ones. The lowest of those was then taken, by that method and the potential's vibrations, or by DFT's own where those were in doubt. It's used in every method. The model with no outer waters uses the form from which that cluster was begun, which needn't be its own lowest. Except under its clusters, a species is described below as it is with no outer waters.", "outer_waters": "The learned potential searched about 250 arrangements of the outer waters on that form, and B3LYP-D4 relaxed the whole of the likeliest cluster in which the solute keeps its protons and ligands. Its vibrations are from one-sided differences of DFT's forces, less the potential's estimate of their anharmonic error. A solute X has the chemical potential of X(H₂O)₁₂, less that of (H₂O)₁₂ at a twelfth of the liquid's concentration. One minimum so stands for the liquid's many arrangements. Bound waters may come off as it relaxes, which leaves more than 12 outer ones, and those further ones are subtracted at water's own chemical potential. The solute's conformation isn't searched again among the waters, so it may keep an inner hydrogen bond that they would really open. A free ligand, or an ion with only water's ligands, usually has the mean of two or three independent searches. Any CCSD(T) value with outer waters is ωB97M-V's, plus what CCSD(T) changes in the reaction without them, in which each proton is for this counted as H₃O⁺ less H₂O. There is none if a species has another form among the waters.", "free_energies": "All methods share the terms for nuclear motion: a rigid rotor with B3LYP-D4's unscaled harmonic vibrations, from differences of its forces, with Grimme's free-rotor entropy for modes under about 100 cm⁻¹. Small imaginary wavenumbers, which waters' nearly free turns often give, count as real. The terms include the spin's multiplicity and the symmetry number, which for a complex and its clusters is that of its donors on the nearest ideal polyhedron, halved if it's chiral and its ligand isn't. A linear complex has the whole molecule's, if that is larger. Other forms, conformers and orbital degeneracy aren't counted. Solutes are at 1 mol/L, and water is the pure liquid.", "stand_ins": "So it searched again, with a closed-shell element standing in for the centre, for the forms of [Co(C₆H₆O₇)(H₂O)₃]⁺, and for the forms of [Co(C₆H₅O₇)(H₂O)₃]. DFT relaxed both results with the real element, and the second was taken if it was clearly lower or a new form.", "energies": "Final energies are single points by PySCF, in the def2-TZVPD basis with density fitting, in SMD's continuum of water at 25 °C, with SMD18's radii for Br and I and at least 2 Å for each metal. Elements past Kr have def2's scalar-relativistic core potentials, and there is no other relativity, no spin–orbit coupling and no counterpoise correction. The second continuum is C-PCM, with 1.2 times the van der Waals radii (1.32 Å for H, and at least 2.4 Å for metals) and no surface tensions. The values in a vacuum are on the same structures. There most ions with two or more negative charges don't bind their last electrons, which only the basis holds in.", "water": "With outer waters, a water molecule's chemical potential is the step from (H₂O)₁₂ to (H₂O)₁₃, by the means of about 16 searches of each. Without them, it's that of one molecule in the continuum, at 55.34 mol/L.", "protons": "With outer waters, the proton's chemical potential is calculated, as the step from (H₂O)₁₂ to H⁺(H₂O)₁₂. Without them it isn't calculated: its hydration free energy is −1112.5 kJ/mol, which Tissandier and colleagues derived from measurements (as given by Kelly, Cramer and Truhlar, J. Phys. Chem. B 111, 408).", "properties": "Charges, spins and Wiberg's bond orders are of ωB97M-V's orbitals in SMD, in intrinsic atomic orbitals that are built on the free atoms' Hartree–Fock orbitals. The frontier levels are that calculation's too, where the lowest empty one is often a diffuse state, and the dipole is about the centre of mass.", "tests": "Of 464 species that were searched again with twice the starts, 13 came out over 14 kJ/mol lower with outer waters, which is 2.5 powers of ten in a constant, and 13 as much higher. The largest fall was 25 kJ/mol. Of 925 searches of outer waters on ions that had several, 1 ended over 25 kJ/mol above their middle one, or the lower of two. Such a stray is left out, but wouldn't be noticed in a complex with a ligand, which nearly always has only one. In 189 reactions with no outer waters, ωB97M-V/def2-QZVPPD was 2.9 kJ/mol from the main method on average (4.2% of their free energies' mean size). In 189 reactions with no outer waters, ωB97M-V by Psi4 was 0.9 kJ/mol from the main method on average (1.3% of their free energies' mean size).", "runs": "The runs below include those on rival forms, whose warnings needn't apply to the forms that are used."}, "results": [{"model": "with 12 outer waters", "equation": "[Co(C₆H₆O₇)(H₂O)₃]⁺ ⇌ [Co(C₆H₅O₇)(H₂O)₃] + H⁺", "known_error": "Against 183 pKa values of complexes and oxoacids that were measured, or follow from measured constants, ωB97M-V's values with 12 outer waters were 1.6 powers of ten off on average (26% of their mean size), with a mean error of −0.3. The other methods' average misses were: PBE0-D3(BJ) 2.2, r²SCAN-D4 2.6, CCSD(T) 2.1 (on 81). Between like-charged cases that differ only in the ion or the ligand, the 1548 changes were off by 55% of their measured mean size, and 90% of the 1221 of a power of ten or more had the right sign. Within one oxidation state, the 563 changes were off by 80% of their measured mean size, and 85% of the 362 of a power of ten or more had the right sign. The check of ωB97M-V, whose marks were 2 powers of ten, 50% and 85%, was missed. For the 50 with this case's charges, the mean error was −0.1, with a standard deviation of 2.5. For the 13 with this ligand, the mean error was −0.9, with a standard deviation of 1.4. Too few have this ion to give an error for those.", "scatter": "Independent searches of one solute's outer waters scatter by about 6 kJ/mol, which here is a standard deviation of about 1.4 in the value.", "pKa": {"ωB97M-V": 0.1, "PBE0-D3(BJ)": -1.2, "r²SCAN-D4": -1.9}, "agreement": "The 3 methods differ in sign, and span 2.0. They share the structures and the model of the water, whose errors aren't in that spread."}, {"model": "with no outer waters", "equation": "[Co(C₆H₆O₇)(H₂O)₃]⁺ ⇌ [Co(C₆H₅O₇)(H₂O)₃] + H⁺", "known_error": "Against 184 pKa values of complexes and oxoacids that were measured, or follow from measured constants, ωB97M-V's values with no outer waters were 3.7 powers of ten off on average (61% of their mean size), with a mean error of −1.6. The other methods' average misses were: PBE0-D3(BJ) 3.7, r²SCAN-D4 3.6, LC-ωPBE-D3(BJ) 3.8, CCSD(T) 4.3 (on 98). Between like-charged cases that differ only in the ion or the ligand, the 1583 changes were off by 91% of their measured mean size, and 87% of the 1256 of a power of ten or more had the right sign. Within one oxidation state, the 564 changes were off by 118% of their measured mean size, and 85% of the 363 of a power of ten or more had the right sign. The check of ωB97M-V, whose marks were 2 powers of ten, 50% and 85%, was missed. For the 50 with this case's charges, the mean error was −2.6, with a standard deviation of 3.1. For the 13 with this ligand, the mean error was −1.4, with a standard deviation of 2.1. Too few have this ion to give an error for those.", "pKa": {"ωB97M-V": -5.6, "PBE0-D3(BJ)": -3.3, "r²SCAN-D4": -4.5, "LC-ωPBE-D3(BJ)": -3.4}, "agreement": "The 4 methods agree in sign, and span 2.3, or 41% of ωB97M-V's value. They share the structures and the model of the water, whose errors aren't in that spread.", "in_another_continuum": {"ωB97M-V in C-PCM": -7.9}}], "free_energy's_parts_kJ_per_mol": {"ωB97M-V energy in a vacuum": 925.3, "ωB97M-V SMD solvation": 205.3, "the protons' cited hydration": -1112.5, "B3LYP-D4 nuclear motion, with spin and symmetry": -50.2, "total with no outer waters": -32.1, "ωB97M-V change to the model with outer waters": 32.6, "total with 12 outer waters": 0.5}, "species": [{"species": "[Co(C₆H₆O₇)(H₂O)₃]⁺", "spin": "singlet", "spins_tried": ["singlet", "quintet"], "coordination_number": 6, "shape": "octahedral", "opposite_each_other": ["H₂O and alcohol OH of C₆H₆O₇", "H₂O and carboxyl O (like atom 2) of C₆H₆O₇", "H₂O and carboxyl O (like atom 4) of C₆H₆O₇"], "bonds_to_the_centre": [{"donor": "carboxyl O (like atom 2) of C₆H₆O₇", "B3LYP-D4_lengths_Å": [1.864], "ωB97M-V_bond_orders": [0.46]}, {"donor": "carboxyl O (like atom 4) of C₆H₆O₇", "B3LYP-D4_lengths_Å": [1.869], "ωB97M-V_bond_orders": [0.46]}, {"donor": "alcohol OH of C₆H₆O₇", "B3LYP-D4_lengths_Å": [1.894], "ωB97M-V_bond_orders": [0.37]}, {"donor": "H₂O", "B3LYP-D4_lengths_Å": [1.94, 1.95, 1.951], "ωB97M-V_bond_orders": [0.32, 0.29, 0.29]}], "ωB97M-V_charges_e": {"Co": 1.48, "C₆H₆O₇": -1.07, "H₂O, on average": 0.2}, "the_ligands'_movable_protons_are_on": {"alcohol O, bound to the centre": 1, "carboxyl O (like atom 4)": 1}, "most_positive_proton": {"on": "O", "ωB97M-V_charge_e": 0.452, "B3LYP-D4_bond_length_Å": 0.974}, "ωB97M-V_levels_eV": {"highest filled": -10.523, "lowest empty": -0.755}, "ωB97M-V_dipole_D": 19.64, "ωB97M-V_SMD_solvation_energy_kJ_per_mol": -451.4, "B3LYP-D4_zero_point_energy_kJ_per_mol": 552.6, "symmetry_number": 0.5, "searched": {"relaxations by the learned potential": 672, "constitutions ranked by DFT": 80, "forms that DFT began to relax": 27}, "other_forms": [{"form": "[Co(C₆H₆O₇)(H₂O)₃]⁺", "spin": "singlet", "shape": "octahedral", "donors": {"alcohol O of C₆H₆O₇": 1, "carboxyl O (like atom 4) of C₆H₆O₇": 1, "carboxyl O (like atom 2) of C₆H₆O₇": 1, "H₂O": 3}, "the_ligands'_movable_protons_are_on": {"carboxyl O (like atom 4)": 2}, "free_energy_above_it_with_no_outer_waters_kJ_per_mol": {"ωB97M-V": -4.8, "PBE0-D3(BJ)": -4.4, "r²SCAN-D4": -3.9, "LC-ωPBE-D3(BJ)": -5.5}}, {"form": "[Co(C₆H₇O₇)(OH)(H₂O)₂]⁺", "spin": "quintet", "shape": "octahedral", "donors": {"alcohol OH of C₆H₇O₇": 1, "carboxyl O (like atom 4) of C₆H₇O₇": 1, "carboxyl O (like atom 2) of C₆H₇O₇": 1, "H₂O": 2, "OH": 1}, "the_ligands'_movable_protons_are_on": {"alcohol O, bound to the centre": 1, "carboxyl O (like atom 4)": 2}, "free_energy_above_it_with_no_outer_waters_kJ_per_mol": {"ωB97M-V": 61.6, "PBE0-D3(BJ)": 29.0, "r²SCAN-D4": 63.9, "LC-ωPBE-D3(BJ)": 59.1}}], "B3LYP-D4_harmonic_wavenumbers_cm⁻¹": "58i 58 66 74 81 102 139 150 165 170 194 210 214 217 228 257 289 297 314 332 362 375 406 429 458 469 474 512 541 553 572 603 618 625 641 657 680 740 755 777 794 811 818 843 885 910 942 963 1029 1061 1113 1170 1183 1213 1274 1300 1318 1355 1373 1382 1394 1424 1455 1583 1588 1591 1658 1712 1721 3068 3071 3111 3134 3155 3674 3703 3705 3708 3776 3777 3777", "B3LYP-D4_atoms_Å": "Co 0.000 0.000 0.000; O 1.460 1.044 0.605; C 1.531 0.871 2.054; C 0.483 1.799 2.662; C -0.932 1.706 2.104; O -1.180 1.024 1.026; O -1.836 2.320 2.674; C 2.935 1.223 2.544; C 4.025 0.522 1.775; O 3.900 0.192 0.600; O 5.134 0.332 2.462; C 1.156 -0.606 2.336; O 1.520 -1.193 3.344; O 0.396 -1.137 1.424; H 0.435 1.638 3.748; H 0.808 2.840 2.505; H 3.103 2.305 2.410; H 3.015 1.008 3.617; O -1.512 -1.112 -0.489; O -0.390 1.157 -1.521; O 1.205 -1.016 -1.151; H 2.332 0.704 0.239; H 5.822 -0.073 1.897; H -1.785 -0.991 -1.416; H -1.324 -2.063 -0.386; H -0.862 1.959 -1.232; H 0.405 1.468 -1.989; H 0.809 -1.278 -2.001; H 1.500 -1.841 -0.725", "forms_compared_with_outer_waters": {"about": "Each is from its own search, and as DFT left it. Their free energies are by ωB97M-V and the learned potential's vibrations, and are unsure by about 10 kJ/mol. ", "forms": [{"form": "[Co(C₆H₆O₇)(H₂O)₃]⁺", "spin": "singlet", "shape": "octahedral", "donors": {"alcohol OH of C₆H₆O₇": 1, "carboxyl O (like atom 4) of C₆H₆O₇": 1, "carboxyl O (like atom 2) of C₆H₆O₇": 1, "H₂O": 3}, "the_ligands'_movable_protons_are_on": {"alcohol O, bound to the centre": 1, "carboxyl O (like atom 4)": 1}, "free_energy_kJ_per_mol": 0}, {"form": "[Co(C₆H₆O₇)(H₂O)₃]⁺", "spin": "singlet", "shape": "octahedral", "donors": {"alcohol O of C₆H₆O₇": 1, "carboxyl O (like atom 4) of C₆H₆O₇": 1, "carboxyl O (like atom 2) of C₆H₆O₇": 1, "H₂O": 3}, "the_ligands'_movable_protons_are_on": {"carboxyl O (like atom 4)": 2}, "free_energy_kJ_per_mol": 14}]}, "its_clusters_with_outer_waters": [{"hydrogen_bonds_given_to_the_outer_waters": 8, "hydrogen_bonds_taken_from_them": 3, "ωB97M-V_charge_on_them_e": 0.66, "B3LYP-D4_bonds_to_the_centre_Å": {"carboxyl O (like atom 2) of C₆H₆O₇": [1.872], "alcohol OH of C₆H₆O₇": [1.901], "carboxyl O (like atom 4) of C₆H₆O₇": [1.907], "H₂O": [1.917, 1.918, 1.933]}, "ωB97M-V_chemical_potential_less_that_with_no_outer_waters_kJ_per_mol": -71.8}], "the_first_cluster's_B3LYP-D4_atoms_Å": "Co 0.000 0.000 0.000; O 1.307 1.263 0.556; C 1.584 1.040 1.954; C 0.467 1.766 2.718; C -0.970 1.489 2.287; O -1.230 0.815 1.207; O -1.885 1.948 2.979; C 2.940 1.599 2.357; C 4.153 0.884 1.809; O 4.114 -0.122 1.113; O 5.280 1.467 2.164; C 1.434 -0.474 2.220; O 1.938 -1.029 3.195; O 0.665 -1.079 1.377; H 0.542 1.549 3.792; H 0.618 2.851 2.598; H 2.999 2.658 2.062; H 3.018 1.585 3.455; O -1.317 -1.344 -0.364; O -0.591 1.213 -1.384; O 1.238 -0.780 -1.239; H 2.109 1.385 -0.087; H 6.084 0.972 1.796; H -1.663 -1.375 -1.294; H -0.945 -2.268 -0.173; H -1.514 1.123 -1.745; H 0.046 1.285 -2.148; H 0.844 -1.182 -2.063; H 1.862 -1.446 -0.839; O -2.348 -1.420 -2.878; H -2.779 -0.532 -2.820; H -3.055 -2.066 -3.027; O -3.139 1.045 -2.215; H -3.524 1.809 -2.670; H -3.543 1.010 -1.304; O -3.869 0.861 0.351; H -4.283 0.015 0.579; H -2.955 0.807 0.720; O 3.080 1.753 -1.183; H 3.757 1.062 -1.245; H 2.532 1.664 -2.002; O -0.421 -3.768 0.078; H 0.295 -3.800 0.753; H 0.018 -4.030 -0.767; O 0.243 -1.873 -3.442; H 0.563 -1.532 -4.291; H -0.728 -1.687 -3.406; O 1.284 1.502 -3.260; H 1.163 2.250 -3.900; H 1.375 0.699 -3.796; O 1.805 -3.864 1.840; H 2.343 -3.429 1.140; H 1.691 -3.153 2.495; O 0.937 3.640 -4.896; H 0.059 3.663 -5.310; H 1.558 3.689 -5.640; O 7.424 0.229 1.294; H 8.028 0.822 0.818; H 7.207 -0.469 0.655; O 3.079 -2.359 -0.128; H 3.520 -1.622 0.347; H 3.746 -2.725 -0.728; O 0.813 -4.329 -2.320; H 0.412 -5.050 -2.828; H 0.617 -3.511 -2.832"}, {"species": "[Co(C₆H₅O₇)(H₂O)₃]", "spin": "singlet", "spins_tried": ["singlet", "quintet"], "coordination_number": 6, "shape": "octahedral", "opposite_each_other": ["H₂O and alcohol O of C₆H₅O₇", "H₂O and carboxyl O (like atom 2) of C₆H₅O₇", "H₂O and carboxyl O (like atom 4) of C₆H₅O₇"], "bonds_to_the_centre": [{"donor": "alcohol O of C₆H₅O₇", "B3LYP-D4_lengths_Å": [1.842], "ωB97M-V_bond_orders": [0.53]}, {"donor": "carboxyl O (like atom 2) of C₆H₅O₇", "B3LYP-D4_lengths_Å": [1.869], "ωB97M-V_bond_orders": [0.45]}, {"donor": "carboxyl O (like atom 4) of C₆H₅O₇", "B3LYP-D4_lengths_Å": [1.874], "ωB97M-V_bond_orders": [0.44]}, {"donor": "H₂O", "B3LYP-D4_lengths_Å": [1.965, 1.967, 1.985], "ωB97M-V_bond_orders": [0.27, 0.28, 0.24]}], "ωB97M-V_charges_e": {"Co": 1.45, "C₆H₅O₇": -1.97, "H₂O, on average": 0.17}, "the_ligands'_movable_protons_are_on": {"carboxyl O (like atom 4)": 1}, "most_positive_proton": {"on": "O", "ωB97M-V_charge_e": 0.446, "B3LYP-D4_bond_length_Å": 0.973}, "ωB97M-V_levels_eV": {"highest filled": -9.807, "lowest empty": -0.098}, "ωB97M-V_dipole_D": 18.82, "ωB97M-V_SMD_solvation_energy_kJ_per_mol": -246.1, "B3LYP-D4_zero_point_energy_kJ_per_mol": 519.6, "symmetry_number": 0.5, "searched": {"relaxations by the learned potential": 868, "constitutions ranked by DFT": 96, "forms that DFT began to relax": 25}, "B3LYP-D4_harmonic_wavenumbers_cm⁻¹": "60 71 72 78 84 111 147 166 179 189 196 204 209 225 254 265 289 299 325 338 362 378 414 424 448 457 468 527 554 574 596 610 623 626 654 686 736 745 762 768 769 827 867 904 907 940 961 1038 1071 1104 1170 1201 1264 1296 1321 1341 1362 1375 1391 1401 1509 1581 1589 1624 1640 1694 1750 2869 3059 3061 3121 3153 3716 3720 3726 3788 3791 3796", "B3LYP-D4_atoms_Å": "Co 0.000 0.000 0.000; O -0.326 -0.369 -1.775; C -0.333 0.873 -2.464; C 1.111 1.321 -2.723; C 2.033 1.326 -1.512; O 1.652 0.793 -0.391; O 3.162 1.819 -1.618; C -1.092 0.710 -3.790; C -2.482 0.115 -3.660; O -3.407 0.414 -4.399; O -2.638 -0.802 -2.713; C -1.019 1.906 -1.539; O -0.921 1.602 -0.278; O -1.576 2.921 -1.947; H 1.561 0.622 -3.447; H 1.142 2.321 -3.182; H -0.517 0.019 -4.430; H -1.161 1.670 -4.315; O 0.252 0.436 1.920; O 0.951 -1.690 0.314; O -1.657 -0.929 0.507; H -1.769 -0.862 -2.191; H 0.261 1.397 2.071; H 1.099 0.109 2.269; H 1.821 -1.681 -0.122; H 0.480 -2.459 -0.053; H -1.844 -0.825 1.456; H -2.435 -0.568 0.045", "its_clusters_with_outer_waters": [{"hydrogen_bonds_given_to_the_outer_waters": 6, "hydrogen_bonds_taken_from_them": 6, "ωB97M-V_charge_on_them_e": 0.18, "B3LYP-D4_bonds_to_the_centre_Å": {"alcohol O of C₆H₅O₇": [1.866], "carboxyl O (like atom 2) of C₆H₅O₇": [1.88], "carboxyl O (like atom 4) of C₆H₅O₇": [1.885], "H₂O": [1.926, 1.954, 1.956]}, "ωB97M-V_chemical_potential_less_that_with_no_outer_waters_kJ_per_mol": -46.3}], "the_first_cluster's_B3LYP-D4_atoms_Å": "Co 0.000 0.000 0.000; O -0.017 -0.688 -1.735; C 0.169 0.412 -2.620; C 1.662 0.759 -2.704; C 2.364 0.905 -1.360; O 1.732 0.694 -0.261; O 3.567 1.226 -1.337; C -0.399 0.029 -3.996; C -1.859 -0.380 -3.943; O -2.671 -0.092 -4.809; O -2.220 -1.102 -2.889; C -0.611 1.607 -2.025; O -0.786 1.534 -0.750; O -1.037 2.538 -2.715; H 2.181 -0.047 -3.247; H 1.822 1.685 -3.276; H 0.169 -0.837 -4.373; H -0.284 0.852 -4.711; O 0.025 0.900 1.737; O 0.789 -1.612 0.774; O -1.733 -0.774 0.327; H -1.428 -1.144 -2.245; H -0.879 1.036 2.153; H 0.662 0.497 2.369; H 1.445 -1.335 1.467; H 1.284 -2.107 0.068; H -1.776 -1.216 1.226; H -2.463 -0.097 0.289; O 4.382 0.718 1.332; H 4.111 0.952 0.411; H 4.728 1.540 1.709; O -3.701 2.839 -1.727; H -4.167 2.305 -2.414; H -2.776 2.886 -2.046; O 2.248 -0.388 2.656; H 2.558 -0.799 3.476; H 3.041 0.035 2.232; O -5.000 1.135 -3.524; H -5.136 0.419 -2.866; H -4.294 0.775 -4.095; O -1.756 -2.051 2.653; H -1.994 -1.461 3.412; H -0.818 -2.263 2.780; O -4.815 -0.920 -1.615; H -5.334 -1.737 -1.562; H -3.961 -1.172 -2.019; O -1.847 4.208 2.416; H -0.922 4.106 2.079; H -1.762 4.677 3.259; O -2.535 -0.289 4.596; H -2.512 0.480 3.977; H -1.854 -0.101 5.260; O -2.390 1.549 2.595; H -2.995 1.338 1.852; H -2.281 2.535 2.590; O 1.822 -2.635 -1.478; H 1.486 -3.508 -1.728; H 1.156 -1.986 -1.816; O -3.820 0.914 0.235; H -4.354 0.245 -0.245; H -3.716 1.651 -0.421; O 0.640 3.631 1.377; H 1.384 3.857 1.956; H 0.545 2.657 1.456"}], "run_times": ["a search by a learned potential (OrbMol-v2, with a cheap continuum), with single points and forces by B3LYP-D4 in C-PCM water in PySCF, 2 runs (34 to 35 atoms): 1,902 to 2,093 s each on 16 vCPUs (AMD EPYC, Intel Xeon).", "relaxation of the likeliest forms by B3LYP-D4 in C-PCM water, in PySCF, 7 runs (29 to 35 atoms): 648 to 13,441 s each on 16 vCPUs (AMD EPYC, Intel Xeon).", "a search by a learned potential (OrbMol-v2, with a cheap continuum and a closed-shell stand-in for the centre), with single points and forces by B3LYP-D4 in C-PCM water in PySCF, 2 runs (34 to 35 atoms): 2,032 to 3,985 s each on 16 vCPUs (AMD EPYC, Intel Xeon).", "a search by a learned potential, with no result as it passed its time limit, 2 runs: 5,404 s each on 16 vCPUs (AMD EPYC, Intel Xeon).", "a search by a learned potential (OrbMol-v2, with a cheap continuum), with single points and forces by B3LYP-D4 in C-PCM water in PySCF, 2 runs (34 to 35 atoms): 3,641 to 3,777 s each on 32 vCPUs (AMD EPYC).", "a search by a learned potential (OrbMol-v2, with a cheap continuum), with single points by B3LYP-D4 in C-PCM water in PySCF (3 atoms): 18 s on 8 vCPUs (AMD EPYC).", "relaxation of the likeliest forms by B3LYP-D4 in C-PCM water, in PySCF (3 atoms): 17 s on 4 vCPUs (AMD EPYC).", "vibrations by B3LYP-D4 in C-PCM water, in PySCF (3 atoms): 5 s on 4 vCPUs (AMD EPYC).", "def2-TZVPD single points in PySCF, in four functionals in SMD water, and in ωB97M-V also in C-PCM and a vacuum (3 atoms): 11 s on 4 vCPUs (AMD EPYC).", "def2-TZVPD single points in PySCF, in four functionals in SMD water, and in ωB97M-V also in C-PCM and a vacuum, 14 runs (25 to 32 atoms): 1,230 to 5,365 s each on 8 vCPUs (AMD EPYC, Intel Xeon).", "def2-TZVPD single points in PySCF, in four functionals in SMD water, and in ωB97M-V also in C-PCM and a vacuum, 2 runs (35 atoms): 1,766 to 2,588 s each on 16 vCPUs (AMD EPYC, Intel Xeon).", "vibrations by B3LYP-D4 in C-PCM water, in PySCF, 3 runs (28 to 29 atoms): 1,400 to 2,128 s each on 16 vCPUs (AMD EPYC).", "vibrations by B3LYP-D4 in C-PCM water, in PySCF (29 atoms): 1,614 s on 32 vCPUs (Intel Xeon).", "a search of outer waters by a learned potential (OrbMol-v2, with a cheap continuum), 3 runs (64 to 65 atoms): 929 to 1,668 s each on 32 vCPUs (AMD EPYC, Intel Xeon).", "relaxation with outer waters by B3LYP-D4 in C-PCM water, in PySCF, 3 runs (64 to 65 atoms): 1,272 to 5,460 s each on 32 vCPUs (AMD EPYC, Intel Xeon).", "def2-TZVPD single points in PySCF, in three functionals in SMD water, 3 runs (64 to 65 atoms): 1,434 to 2,185 s each on 60 vCPUs (AMD EPYC).", "vibrations with outer waters by B3LYP-D4 in C-PCM water, in PySCF, 8 runs (64 to 65 atoms): 3,294 to 5,846 s each on 32 vCPUs (AMD EPYC, Intel Xeon)."]}